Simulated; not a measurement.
{"formula": "Rb3Ac3PaSe8", "space_group": "R-3m", "property": "magnetic ground state among collinear orders", "method": {"name": "r²SCAN+rVV10", "program": "dft", "known_error": "On compounds of Ce, Yb and the actinides in our tests, it told rightly whether a magnet has a net moment or is an antiferromagnet in 29 of 41, and gave moments to 30 of 43 that have no magnetic order."}, "notes": ["The moments are spins alone, and a site's is that within a sphere whose radius is about 0.4 of its atom's shortest bond.", "The values with spin–orbit coupling rest on a further run, with no atom moved and the spins started along c. All the others leave it out.", "Few compounds of Pa have been made, so a missing competing phase is likelier than usual.", "A partly filled 5f shell has several states in r²SCAN, and a calculation can end in one that is up to 0.1 eV per atom above the lowest, with another gap and another ranking of the magnetic orders.", "The moments on protactinium are the spins alone, without the orbital moment, which opposes the spin and is usually as large or larger. The real moments on protactinium, and their order, may be quite different, or they may vanish.", "r²SCAN puts the filled 5f levels of protactinium too high and the empty ones too low, so the real gap may be much wider than r²SCAN's.", "With spin–orbit coupling a gap in r²SCAN+rVV10 is usually too narrow, so it needn't be nearer the real one than the gap without."], "caution": "Some of these results are doubtful; see the notes after them.", "structure": {"cell": {"a": 9.003, "c": 23.927}, "sites": [["Rb", "9d", 0.5, 0, 0.5], ["Ac", "9e", 0.5, 0, 0], ["Pa", "3a", 0, 0, 0], ["Se", "6c", 0, 0, 0.2628], ["Se", "18h", 0.1556, 0.8444, 0.0662]], "relaxed_in": "r²SCAN+rVV10", "starting_structure": "a calculated one from the Alexandria database"}, "values": {"magnetic_order": "ferromagnetic", "kind_of_order_is_decided_in_this_method": false, "net_moment_μB_per_formula_unit": 1.0, "magnetisation_T": 0.021, "site_moments_μB": {"Pa": 0.98}, "with_spin_orbit": {"sizes_of_spin_moments_μB": {"Pa": 0.89}, "net_spin_moment_μB_per_formula_unit": 0.93}, "without_it_on_the_same_k_points": {"sizes_of_spin_moments_μB": {"Pa": 0.98}, "net_spin_moment_μB_per_formula_unit": 1.0}, "list_of_orders": [{"order": "spins opposed in 2/3 of the Pa–Pa pairs at 9.00 Å and 1/3 at 9.52 Å", "energy_meV_per_magnetic_atom": -0.2}, {"order": "spins opposed in 2/3 of the Pa–Pa pairs at 9.00 Å and 2/3 at 9.52 Å", "energy_meV_per_magnetic_atom": -0.2}, {"order": "parallel spins", "energy_meV_per_magnetic_atom": 0}, {"order": "spins opposed in none of the Pa–Pa pairs at 9.00 Å and all at 9.52 Å", "energy_meV_per_magnetic_atom": 0.0}]}, "ground_state": {"method": "r²SCAN+rVV10", "program": "dft", "energy_above_hull_meV_per_atom": 37}, "notes_on_the_results": {"notes": ["By their coarse meshes of k-points, the list's energies can be several meV off.", "The magnetic order is undecided, since the lowest states are too close to rank with confidence. One of them has opposed spins and no net moment, and the values are for another. The spins lie 9.0 Å or more apart and hardly couple, so they would be paramagnetic at all but the lowest temperatures.", "No state is clearly lower than this one, of those found from five collinear starts. The list's distances and energies, per Pa, are from rougher runs with fewer k-points, on the structure relaxed from parallel spins. With the full k-points, and relaxed only where that promised a gain, the best other state lies 0.3 meV per Pa lower. That is so slight that parallel spins are shown by convention. The list leaves out the state without moments, which lies at +548."]}}